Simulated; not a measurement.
{"formula": "CoPt14Zn", "space_group": "Amm2", "property": "altermagnetism and spin splitting", "method": {"name": "r²SCAN", "program": "dft", "known_error": "Its classing of a given order agreed with a second analysis for all 137 antiferromagnets in our tests, so it is as sure as the calculated order and structure."}, "notes": ["The values leave out spin–orbit coupling.", "The remaining notes are on the crystal's structure and ground state.", "r²SCAN puts the magnetic metals Cr, Fe and Co too low in energy beside many of their compounds, so one that has been made can seem unstable, most of all where that element is among its competing phases.", "r²SCAN can give a metal moments that are too large, or that the real one lacks, and can choose the wrong order."], "values": {"is_altermagnet": false, "largest_spin_moment_within_a_sphere_μB": 2.32}, "structure": {"cell": {"a": 9.171, "b": 5.504, "c": 9.524}, "sites": [["Co", "2a", 0, 0, 0], ["Pt", "2b", 0.5, 0, 0.1664], ["Pt", "2b", 0.5, 0, 0.6674], ["Pt", "4c", 0.2449, 0, 0.833], ["Pt", "4c", 0.2454, 0, 0.3331], ["Pt", "4d", 0, 0.2494, 0.7515], ["Pt", "4e", 0.5, 0.2497, 0.4172], ["Pt", "8f", 0.2388, 0.2493, 0.0809], ["Zn", "2a", 0, 0, 0.4999]], "relaxed_in": "r²SCAN", "starting_structure": "a calculated one from the Alexandria database"}, "ground_state": {"method": "r²SCAN", "program": "dft", "energy_above_hull_meV_per_atom": 57, "magnetic_order": "antiferromagnetic"}, "notes_on_the_results": {"notes": ["In the calculated order, spins are opposed in 2/3 of the Co–Co pairs at 5.50 Å. The real crystal's pattern can be another.", "It isn't an altermagnet, since a translation takes one spin's atoms to the other's, which makes the two spins' bands the same at every k-point. None of the orders that were searched is one."]}}